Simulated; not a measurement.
{"formula": "Ca(BH4)2", "space_group": "Fddd", "property": "surface energy and band edges", "of": {"face": "(1 1 1)", "termination": "half a plane of H, with H at 0.34 Å beneath it as cut"}, "method": {"name": "r²SCAN on a slab, with HSE06 for the band edges that are marked so", "program": "dft", "known_error": "In our tests on ten faces, ionisation energies were on average 0.4 eV off in HSE06 and 0.8 in r²SCAN, and up to 1.1 and 1.7 too low (MgO), and seven faces' affinities 0.3 and 0.4 eV off on average, and up to 0.9 and 1.2; the surface energy is untested."}, "notes": ["The cut leaves half of one plane on each side, and a face that ends in a whole plane can have very different values.", "The cut breaks 9.9 Ca–H (2.31 to 2.54 Å) bonds per nm², for the two new faces together.", "The slab is bare and stoichiometric. A learned potential (PET-OMat) chose its cut and starting positions, from which r²SCAN relaxed it, with its middle held. A reconstruction may have been missed.", "The remaining notes are on the crystal's structure and ground state.", "The gap in r²SCAN is typically 20 to 30% too narrow, by our tests."], "caution": "Some of these results are doubtful; see the notes after them.", "structure": {"origin_choice": 2, "cell": {"a": 7.356, "b": 8.741, "c": 12.969}, "sites": [["Ca", "8a", 0.125, 0.125, 0.125], ["B", "16g", 0.125, 0.125, 0.3487], ["H", "32h", 0.0118, 0.3779, 0.5449], ["H", "32h", 0.1109, 0.0125, 0.4031]], "relaxed_in": "r²SCAN", "starting_structure": "a calculated one from the Materials Project", "slab": {"atoms": 66, "thickness_A": 15.5, "surface_cell": {"a": 5.71, "b": 7.46, "gamma": 108.5}}}, "values": {"surface_energy_J_per_m2": 0.17, "ionisation_energy_eV": 7.83, "electron_affinity_eV": 2.45, "ionisation_energy_hse06_eV": 8.38, "electron_affinity_hse06_eV": 2.09, "gap_at_face_eV": 5.38, "tensile_surface_stress_averaged_over_directions_N_per_m": 0.3, "outer_atoms_move_out_from_slab_middle_A": {"H": -0.5}}, "ground_state": {"method": "r²SCAN", "program": "dft", "energy_above_hull_meV_per_atom": 0, "magnetic_order": "none"}, "notes_on_the_results": {"notes": ["Relaxing moves H atoms by up to 1.3 Å, so the values are of a face that has rearranged, and may no longer end as it was cut."]}, "run_times": {"this_property": ["The learned potential PET-OMat, first guess at the structure, which DFT may not use (22 atoms): 9 s on 4 vCPUs (AMD EPYC).", "The learned potential PET-OMat, screening and relaxations of candidate slabs, 3 runs (at most 128 atoms): from 2.5 min (1 face) to 13 min (12 faces) on 16 vCPUs (AMD EPYC), summing to 22 min.", "r²SCAN relaxation in a fixed cell, 8 runs (9 k-points, cell with vacuum): from 9 s (44 atoms, 4 steps) to 31 s (110 atoms, 6 steps) on 16 vCPUs (AMD EPYC), summing to 2.5 min.", "r²SCAN single point, 10 runs (cell with vacuum): from 5 s (44 atoms, 6 k-points) to 20 s (110 atoms, 9 k-points) on 16 vCPUs (AMD EPYC), summing to 1.8 min.", "r²SCAN single point, 5 runs: from 8 s (22 atoms, 4×4×4 k-mesh) to 22 s (66 atoms, 4 k-points, cell with vacuum) on 4 vCPUs (AMD EPYC), summing to 63 s.", "r²SCAN single point with band energies, 4 runs (cell with vacuum): from 32 s (66 atoms, 16 k-points, bands at 38 k-points) to 34 s (110 atoms, 9 k-points, bands at 16 k-points) on 16 vCPUs (AMD EPYC), summing to 2.2 min.", "r²SCAN single point with band energies, 2 runs (22 atoms, bands at 1 k-point): 6 s (32 k-points) and 6 s (45 k-points) on 4 vCPUs (AMD EPYC).", "HSE06 single point, 5 runs: from 7 s (22 atoms, 32 k-points) to 33 s (66 atoms, 4 k-points, cell with vacuum) on 16 vCPUs (AMD EPYC), summing to 2.0 min.", "Together these used 8.2 vCPU-hours.", "These runs were for 4 cuts of its faces together."]}}